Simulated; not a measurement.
{"formula": "Ag9InAl2", "space_group": "P4/mmm", "property": "orbital make-up of the electronic states", "method": {"name": "r²SCAN, with Löwdin's projections of the states", "program": "our DFT code", "known_error": "In our tests on 61 crystals, our DFT code and VASP agreed within 0.05 eV on a centre and 1 point on a share nine times in ten, but another choice of orbitals often changes a share by 10 to 60% of itself, and typically moves a centre by 0.1 eV, or by 0.3 for an early metal's d and 0.7 for a metal's p."}, "notes": ["Our DFT code projects the states on free atoms' orbitals, made orthogonal by Löwdin's method, and our own script averages over energy, so counts and shares are approximate.", "A shell's centre is the mean energy of the middle 80% of its filled states, over all its element's atoms, and its marks are the means around their 10% and 90% points. Its count includes its share of the bonds, so a formally empty shell has one too.", "Energies are from the Fermi level, and states are counted down to −12 eV, or −17 for In 5s, In 5p and Al 3p. A shell may have gaps between its marks, so its centre is a mean and needn't be a level. Weight in a distant band can pull a mark far out, and the centre too.", "Densities of states are of both spins, and are converged to about 5%, except beside narrow peaks and in dips. Those at the Fermi level are averaged over about 0.1 eV, so beside a steep edge they take in its tail.", "The rest of the states lies in shells that aren't named, such as most elements' outer s, or in no orbital, as between the atoms. Most metals' empty p shells aren't projected on, so their neighbours' counts and shares take in part of that weight.", "These states are calculated without spin–orbit coupling, which would split In 5p."], "structure": {"cell": {"a": 4.116, "c": 12.183}, "sites": [["Ag", "1a", 0, 0, 0], ["Ag", "2e", 0, 0.5, 0.5], ["Ag", "2g", 0, 0, 0.338], ["Ag", "4i", 0, 0.5, 0.1761], ["In", "1c", 0.5, 0.5, 0], ["Al", "2h", 0.5, 0.5, 0.3375]], "relaxed_in": "r²SCAN", "starting_structure": "a calculated one from the Alexandria database"}, "values": {"filled_shells": {"Ag 4d": {"electrons_per_atom": 9.8, "centre_eV": -5.24, "lower_mark_eV": -6.5, "upper_mark_eV": -3.9}, "In 5s": {"electrons_per_atom": 1.4, "centre_eV": -6.07, "lower_mark_eV": -8.6, "upper_mark_eV": -1.6}, "In 5p": {"electrons_per_atom": 2.6, "centre_eV": -3.4, "lower_mark_eV": -6.7, "upper_mark_eV": -0.5}, "Al 3p": {"electrons_per_atom": 2.6, "centre_eV": -3.5, "lower_mark_eV": -6.7, "upper_mark_eV": -0.5}}, "states_at_the_fermi_level_per_eV_per_atom": 0.3, "mean_states_per_eV_per_atom_in_ranges_from_the_fermi_level": {"−1.5 to 0 eV": 0.3, "−0.3 to 0 eV": 0.28, "0 to 0.3 eV": 0.29, "0 to 1.5 eV": 0.27}, "shares_at_the_fermi_level_percent": {"Al 3p": 34, "In 5p": 16, "Ag 4d": 13, "In 5s": 3, "the rest": 34}, "states_at_the_fermi_level_per_eV_per_atom_of_its_element": {"Ag 4d": 0.051, "In 5s": 0.095, "In 5p": 0.57, "Al 3p": 0.61}}, "ground_state": {"method": "r²SCAN", "program": "our DFT code", "energy_above_hull_meV_per_atom": 36, "magnetic_order": "none"}, "notes_on_the_results": {"notes": ["Within 1.5 eV of the Fermi level the density of states, per eV and atom and averaged over about 0.1 eV, is highest (0.35) at −0.85 eV. Within 1.5 eV of the Fermi level it is lowest (0.24) at +1.10 eV."]}, "run_times": {"this_property": ["Our DFT code, r²SCAN single point with density of states (12 atoms, 243 k-points, 1,536-point k-mesh for the density of states): 38 s on 16 vCPUs (Intel Xeon)."]}}